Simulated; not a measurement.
{"formula": "Zr2B", "space_group": "Cmcm", "property": "Bader charges", "method": {"name": "r²SCAN, with Bader's analysis of the density", "program": "our DFT code", "known_error": "In our tests on over 100 crystals, our DFT code's and VASP's mean charges of an element differed by 0.01 e in the median, and by about 0.3 e at most, in perchlorates, where our DFT code's match a calculation with all the electrons."}, "notes": ["Sites are numbered by element in the order of the structure's list, and are given only where an element's atoms differ by 0.05 e or more.", "A Bader charge is not an oxidation state: in a salt it's usually smaller, and in an alloy it also counts how the atoms share the space.", "Our own script averages the atoms' charges, and gives any maximum of the density on a bond between two like atoms of a non-metal or metalloid to those atoms.", "Electrons between the atoms, as in an electride, count as an atom's unless the density has a maximum there."], "caution": "The crystal's structure or ground state is in some doubt; see the notes after the results.", "values": {"mean_charges_e": {"Zr": 0.63, "B": -1.25}, "charges_of_unlike_sites_e": {"Zr1": 1.22, "Zr2": 0.03}, "mean_basin_volumes_Å3": {"Zr": 19.2, "B": 12.2}}, "structure": {"cell": {"a": 3.488, "b": 17.984, "c": 3.228}, "sites": [["Zr", "4c", 0, 0.0754, 0.25], ["Zr", "4c", 0, 0.3062, 0.25], ["B", "4c", 0, 0.4752, 0.25]], "relaxed_in": "r²SCAN", "starting_structure": "a calculated one from the Alexandria database"}, "ground_state": {"method": "r²SCAN", "program": "our DFT code", "energy_above_hull_meV_per_atom": 78, "magnetic_order": "none"}, "notes_on_the_results": {"notes": ["The remaining notes are on the crystal's structure and ground state.", "Another structure of this formula, one from Alexandria in space group R-3m, lies 46 meV per atom below the crystal."]}, "run_times": {"this_property": ["Our DFT code, r²SCAN single point with Bader charges (6 atoms, 880 k-points): 27 s on 4 vCPUs (Intel Xeon)."]}}